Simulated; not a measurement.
{"formula": "K2Sn2S5", "space_group": "C2/c", "property": "the gap, split-off energies, and Rashba and valley splittings of an insulator", "method": {"name": "a study of the band edges with spin–orbit coupling, starting from the crystal as relaxed in r²SCAN+rVV10", "program": "dft", "settings": {"functional": "r2SCAN"}, "run_in": "r²SCAN with spin–orbit coupling", "as_run": ["The DFT code calculated the crystal again in r²SCAN with spin–orbit coupling, self-consistently and with no atom moved."], "in_general": "The DFT code finds the band edges self-consistently with spin–orbit coupling, on the ground state's structure. A Rashba or other linear coefficient is half the slope at which the spins' branches part, from where time reversal joins them. In r²SCAN, split-off energies lie typically 5% under the measurements in Carrier and Wei (arXiv:cond-mat/0403409). One giant Rashba splitting matches Sakano's photoemission (arXiv:1205.3005). The gaps are too narrow. The DFT code gives the levels and spins. Our own scripts take their differences and slopes, and take the crystal field out of a split-off energy by Hopfield's model."}, "notes": ["The DFT code calculated the crystal again in r²SCAN with spin–orbit coupling, self-consistently and with no atom moved.", "The crystal has an inversion, which with time reversal keeps every level twofold, so no band's spins are split."], "structure": {"cell": {"a": 11.04, "b": 7.705, "c": 11.628, "beta": 108.19}, "sites": [["K", "8f", 0.2219, 0.1653, 0.3177], ["Sn", "8f", 0.0934, 0.3419, 0.9416], ["S", "4e", 0, 0.8236, 0.25], ["S", "8f", 0.02, 0.3677, 0.1191], ["S", "8f", 0.1965, 0.0476, 0.0396]], "relaxed_in": "r²SCAN+rVV10", "starting_structure": "a calculated one from the Materials Project"}, "values": {"band_gap_with_spin–orbit_coupling_in_r²SCAN_in_eV": 1.91, "split-off_energy_of_the_valence_edge_in_r²SCAN_in_eV": null, "spin_splitting_at_the_valence_edge_in_r²SCAN_in_meV": 0, "linear_coefficient_of_the_valence_edge's_spin_splitting_in_r²SCAN_in_eV_Å": 0, "share_of_Rashba's_pattern_in_the_valence_edge's_spins_in_r²SCAN_in_%": 0, "share_of_the_valence_edge's_spins_on_one_axis_in_r²SCAN_in_%": null, "overall_share_of_the_valence_edge's_spins_on_one_axis_in_r²SCAN_in_%": null, "split-off_energy_of_the_conduction_edge_in_r²SCAN_in_eV": null, "spin_splitting_at_the_conduction_edge_in_r²SCAN_in_meV": 0, "linear_coefficient_of_the_conduction_edge's_spin_splitting_in_r²SCAN_in_eV_Å": 0, "share_of_Rashba's_pattern_in_the_conduction_edge's_spins_in_r²SCAN_in_%": 0, "share_of_the_conduction_edge's_spins_on_one_axis_in_r²SCAN_in_%": null, "overall_share_of_the_conduction_edge's_spins_on_one_axis_in_r²SCAN_in_%": null, "valley_splitting_of_the_valence_edge_in_r²SCAN_in_meV": 0}, "notes_on_the_results": {"notes": ["Band gap with the coupling: 1.91 eV, indirect, from the zone-boundary point k = (1, 0, 0) to Γ, against 1.91 eV without it. Here k is in the reciprocal axes of the conventional cell.", "Without the coupling, neither edge is a threefold level that lies clear of the other bands, so no split-off energy is given."]}, "run_times": {"this_calculation": ["r²SCAN single point (18 atoms, 24 k-points): 9 s on 4 vCPUs (AMD EPYC).", "r²SCAN single point (18 atoms, 96 k-points): 6 s on 16 vCPUs (AMD EPYC).", "r²SCAN single point with band energies, 2 runs (18 atoms, 24 k-points): 8 s (bands at 18 k-points) and 9 s (bands at 51 k-points) on 16 vCPUs.", "r²SCAN+SOC single point with band energies (18 atoms, 24 k-points, with a search for the band edges over many further k-points): 19 s on 16 vCPUs (AMD EPYC).", "Together these used 12 vCPU-minutes."]}}